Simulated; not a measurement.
{"formula": "V12Zn3Ge", "space_group": "Pmmm", "property": "altermagnetism and spin splitting", "method": {"name": "r²SCAN", "program": "dft", "known_error": "Its classing of a given order agreed with a second analysis for all 137 antiferromagnets in our tests, so it is as sure as the calculated order and structure."}, "notes": ["In the calculated order, spins are opposed in all of the V1–V1 pairs at 2.37 Å and in all of the V3–V3 pairs at 2.38 Å. An element's sites are numbered as they come in the structure. The real crystal's pattern can be another.", "The remaining notes are on the crystal's structure and ground state.", "r²SCAN can give a metal moments that are too large, or that the real one lacks, and can choose the wrong order."], "caution": "The crystal's structure or ground state is in some doubt; see the notes after the results.", "structure": {"cell": {"a": 4.79, "b": 4.789, "c": 9.586}, "sites": [["V", "2m", 0, 0.2522, 0], ["V", "2n", 0, 0.2506, 0.5], ["V", "2s", 0.5, 0, 0.1243], ["V", "2s", 0.5, 0, 0.3732], ["V", "4x", 0.2501, 0.5, 0.2504], ["Zn", "1f", 0.5, 0.5, 0], ["Zn", "2q", 0, 0, 0.2506], ["Ge", "1h", 0.5, 0.5, 0.5]], "relaxed_in": "r²SCAN", "starting_structure": "a calculated one from the Alexandria database"}, "values": {"is_altermagnet": false, "largest_spin_moment_within_a_sphere_μB": 1.23}, "ground_state": {"method": "r²SCAN", "program": "dft", "energy_above_hull_meV_per_atom": 36, "magnetic_order": "antiferromagnetic"}, "notes_on_the_results": {"notes": ["It isn't an altermagnet, since an inversion takes one spin's atoms to the other's, which makes the two spins' bands the same at every k-point. None of the orders that were searched is one.", "The remaining notes are on the crystal's structure and ground state.", "In its magnetic order, a distortion strains the crystal by up to 0.7% and shifts atoms by up to 0.07 Å, which is averaged out in the structure that is given."]}}